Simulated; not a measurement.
{"formula": "BaAl4O7", "space_group": "Pnma", "property": "electric field gradients and quadrupole couplings", "method": {"name": "r²SCAN", "program": "dft", "known_error": "In our tests on 74 crystals, 83 quadrupole couplings of various elements lay typically 10% from the measured ones, and within 25% four times in five, though small ones can be far off."}, "notes": ["The gradients are for atoms at rest. Vzz is the tensor's principal value of largest size. A coupling is the size of eQVzz/h, for the isotope's tabulated quadrupole moment Q (Stone, IAEA, INDC(NDS)-0833, 2021). A site's number counts its element's sites in the structure's order.", "The remaining notes are on the crystal's structure and ground state.", "The gap in r²SCAN is typically 20 to 30% too narrow, by our tests."], "caution": "Some of these results are doubtful; see the notes after them.", "structure": {"cell": {"a": 10.263, "b": 12.891, "c": 4.898}, "sites": [["Ba", "4c", 0.1663, 0.25, 0.2266], ["Al", "8d", 0.0922, 0.6319, 0.2937], ["Al", "8d", 0.1569, 0.0016, 0.7997], ["O", "4c", 0.3384, 0.25, 0.7082], ["O", "8d", 0.0693, 0.1162, 0.8025], ["O", "8d", 0.1097, 0.6134, 0.6454], ["O", "8d", 0.1899, 0.5312, 0.1453]], "relaxed_in": "r²SCAN", "starting_structure": "a calculated one from the Materials Project"}, "values": {"sites": {"Ba": {"Vzz_1e21_V_per_m2": -9.23, "asymmetry": 0.35, "isotope": "137Ba", "quadrupole_coupling_size_MHz": 52.7, "highest_NQR_line_MHz": 26.9}, "Al1": {"Vzz_1e21_V_per_m2": 1.94, "asymmetry": 0.58, "Vzz_axis": "towards a neighbouring O", "isotope": "27Al", "quadrupole_coupling_size_MHz": 6.88, "highest_NQR_line_MHz": 1.95}, "Al2": {"Vzz_1e21_V_per_m2": -2.85, "asymmetry": 0.24, "Vzz_axis": "at 23° to its shortest bond (to O)", "isotope": "27Al", "quadrupole_coupling_size_MHz": 10.1, "highest_NQR_line_MHz": 3.0}, "O1": {"Vzz_1e21_V_per_m2": -2.09, "asymmetry": 0.79, "isotope": "17O", "quadrupole_coupling_size_MHz": 1.29, "highest_NQR_line_MHz": 0.354}, "O2": {"Vzz_1e21_V_per_m2": 2.39, "asymmetry": 0.97, "isotope": "17O", "quadrupole_coupling_size_MHz": 1.48, "highest_NQR_line_MHz": 0.392}, "O3": {"Vzz_1e21_V_per_m2": 2.38, "asymmetry": 0.34, "isotope": "17O", "quadrupole_coupling_size_MHz": 1.47, "highest_NQR_line_MHz": 0.433}, "O4": {"Vzz_1e21_V_per_m2": -3.8, "asymmetry": 0.14, "isotope": "17O", "quadrupole_coupling_size_MHz": 2.36, "highest_NQR_line_MHz": 0.704}}}, "ground_state": {"method": "r²SCAN", "program": "dft", "energy_above_hull_meV_per_atom": 40, "magnetic_order": "none"}, "notes_on_the_results": {"notes": ["By Löwdin's projections, Al1's p orbital along the axis of Vzz holds 0.40 electrons, and the two across it 0.41 each on average; Al2's p orbital along the axis of Vzz holds 0.43 electrons, and the two across it 0.38 each on average. These counts move charge from anions to cations, so they compare only between sites with like neighbours, and to about 0.03 electron. So small an imbalance says little about the gradient.", "Where the asymmetry is near 1, Vzz's sign and axis say little.", "The remaining notes are on the crystal's structure and ground state.", "The crystal's relaxation began in space group Pmc2_1 with 48 atoms in the primitive cell, and ended within 0.03 Å of the higher symmetry of space group Pnma.", "Another structure of this formula, one built by analogy with a form of SrAl₄O₇, in space group C2/c, lies 23 meV per atom below the crystal."]}, "run_times": {"this_property": ["r²SCAN single point with electric field gradients (48 atoms, 72 k-points): 7 s on 16 vCPUs (AMD EPYC).", "r²SCAN single point (48 atoms, 72 k-points): 17 s on 16 vCPUs (AMD EPYC).", "Together these used 6.4 vCPU-minutes."]}}